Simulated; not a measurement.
{"formula": "Ca2Pd2GaAl", "space_group": "Ibam", "property": "plasma frequency and Fermi velocity", "method": {"name": "r²SCAN", "program": "The DFT code and BoltzTraP2 26.3.1", "known_error": "In our tests on 28 metals, its plasma frequencies missed the measured ones by 13% in the median and were mostly too high, most of all in the magnets Fe and FeSn, at 1.7 and 2.6 times the measured."}, "notes": ["The sums over the Fermi surface are at 300 K, without spin–orbit coupling. The plasma frequency is Drude's, unscreened. All electrons are taken to have one mean free path λ, which isn't calculated. Correlations that make electrons heavier are left out."], "caution": "Some of these results are doubtful; see the notes after them.", "values": {"plasma_frequency_eV": 4.98, "rms_fermi_velocity_1e5_m_per_s": 6.37, "resistivity_times_mean_free_path_1e-16_ohm_m2": 13.5, "lowest_plasma_frequency_eV": 2.58, "highest_plasma_frequency_eV": 5.83, "resistivity_times_mean_free_path_along_best_axis_1e-16_ohm_m2": 10.0, "resistivity_times_mean_free_path_along_worst_axis_1e-16_ohm_m2": 41.6}, "structure": {"cell": {"a": 6.062, "b": 13.903, "c": 6.089}, "sites": [["Ca", "8j", 0.2441, 0.1722, 0], ["Pd", "8j", 0.2439, 0.4019, 0], ["Ga", "4a", 0, 0, 0.25], ["Al", "4b", 0.5, 0, 0.25]], "relaxed_in": "r²SCAN", "starting_structure": "a calculated one from the Alexandria database"}, "ground_state": {"method": "r²SCAN", "program": "dft", "energy_above_hull_meV_per_atom": 82, "magnetic_order": "none"}, "notes_on_the_results": {"notes": ["The plasma frequency is 5.83 eV along c, 5.82 along a and 2.58 along b, with a root mean square of 4.98. On their own k-mesh, these sums have 0.50 states per eV and atom at the Fermi level.", "The resistivity times λ is 10.0 × 10⁻¹⁶ Ω m² along a, 10.2 along c and 41.6 along b, with a harmonic mean of 13.5.", "A check of the slopes at some points suggests that the interpolation makes the plasma frequency about 6% too low."]}, "run_times": {"this_property": ["r²SCAN single point with band energies, 17 runs (12 atoms, 200 k-points): from 15 s (bands at 59 k-points) to 1.7 min (bands at 1,204 k-points) on 16 vCPUs (Intel Xeon), summing to 15 min.", "BoltzTraP2, band interpolation and Boltzmann transport, 5 runs (12 atoms, 6 bands): from 5 s (59 irreducible k-points) to 41 s (2,533 irreducible k-points) on 4 vCPUs (AMD EPYC), summing to 69 s.", "BoltzTraP2, band interpolation and Boltzmann transport (12 atoms, 6 bands, 7,223 irreducible k-points): 2.5 min on 32 vCPUs (AMD EPYC).", "Together these used 5.3 vCPU-hours."]}}